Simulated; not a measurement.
{"formula": "K2Na(NH2)3", "space_group": "P4_2/m", "property": "surface energy and band edges", "of": {"face": "(0 0 1)", "terminations": ["K, with 2 H at 0.37 Å beneath it as cut", "2 H, with 2 N at 0.68 Å beneath it as cut"]}, "method": {"name": "r²SCAN on a slab", "program": "dft"}, "notes": ["The slab's two sides differ, so its energy and stress are their means, and any pair of numbers is in the order of the terminations.", "The slab is bare and stoichiometric. A learned potential (PET-OMat) chose its cut.", "The remaining notes are on the crystal's structure and ground state.", "The gap in r²SCAN is typically 20 to 30% too narrow, by our tests."], "caution": "Some of these results are doubtful; see the notes after them.", "structure": {"cell": {"a": 6.995, "c": 12.298}, "sites": [["K", "2a", 0, 0, 0], ["K", "2f", 0.5, 0.5, 0.25], ["K", "4i", 0, 0.5, 0.152], ["Na", "4j", 0.3647, 0.3287, 0], ["N", "4j", 0.2749, 0.6599, 0], ["N", "8k", 0.1894, 0.7324, 0.3356], ["H", "8k", 0.0611, 0.668, 0.3521], ["H", "8k", 0.1512, 0.8344, 0.2802], ["H", "8k", 0.2501, 0.2927, 0.4351]], "relaxed_in": "r²SCAN", "starting_structure": "a measured one from the Crystallography Open Database", "slab": {"atoms": 96, "thickness_A": 24.6, "surface_cell": {"a": 7.0, "b": 7.0, "gamma": 90.0}}}, "values": {"mean_surface_energy_J_per_m2": null, "ionisation_energy_eV": null, "electron_affinity_eV": null}, "ground_state": {"method": "r²SCAN", "program": "dft", "energy_above_hull_meV_per_atom": 0, "magnetic_order": "none"}, "notes_on_the_results": {"notes": ["As cut, the slab has an electric field inside, from a polar cut or from charge that passes between its sides, and it wasn't relaxed. Another termination of this face needn't have one. Such a field tilts a slab's levels, and makes its energy depend on its thickness. So its figures are unreliable, and none is given as a value.", "The cut breaks 4.1 K–N (2.91 Å) bonds per nm², besides 12.3 K–N (3.08 to 3.63 Å) contacts, for the two new faces together."], "on_the_method": {"known_error": "None applies, since it gives no value."}}, "run_times": {"this_property": ["The learned potential PET-OMat, first guess at the structure, which DFT may not use (48 atoms): 16 s on 4 vCPUs (Intel Xeon).", "The learned potential PET-OMat, screening and relaxations of candidate slabs, 5 runs: from 5.3 min (at most 128 atoms, 1 face) to 30 min (at most 200 atoms, 10 faces) on 16 vCPUs (AMD EPYC), summing to 58 min.", "r²SCAN relaxation in a fixed cell, 10 runs (cell with vacuum): from 41 s (96 atoms, 6 k-points, 7 steps) to 2.7 min (240 atoms, 4 k-points, 6 steps) on 16 vCPUs (AMD EPYC), summing to 14 min.", "r²SCAN single point, 26 runs: from 11 s (96 atoms, 2 k-points, cell with vacuum) to 4.1 min (144 atoms, 32 k-points, cell with vacuum) on 16 vCPUs (AMD EPYC), summing to 21 min.", "r²SCAN single point, 3 runs (48 atoms): from 15 s (18 k-points) to 22 s (24 k-points) on 4 vCPUs (AMD EPYC), summing to 55 s.", "r²SCAN single point with band energies, 5 runs (6 k-points, cell with vacuum): from 65 s (144 atoms, bands at 17 k-points) to 3.8 min (240 atoms, bands at 14 k-points) on 16 vCPUs (AMD EPYC), summing to 10 min.", "r²SCAN single point with band energies, 2 runs (48 atoms, 18 k-points, bands at 1 k-point): 15 s each on 4 vCPUs (AMD EPYC).", "HSE06 single point with band energies (48 atoms, 18 k-points, bands at 1 k-point): 23 s on 16 vCPUs (AMD EPYC).", "HSE06 single point, 5 runs (2 k-points, cell with vacuum): from 36 s (96 atoms) to 2.2 min (144 atoms) on 16 vCPUs (AMD EPYC), summing to 5.0 min.", "Together these used 29 vCPU-hours.", "These runs were for 7 cuts of its faces together."]}}